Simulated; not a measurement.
{"formula": "Sr4GeTe5", "space_group": "I4", "property": "infrared spectrum", "method": {"name": "r²SCAN+rVV10, from the harmonic vibrations at Γ and the Born charges, with the response to a field in r²SCAN", "program": "dft", "known_error": "In our tests of r²SCAN on 200 measured infrared and Raman lines of 41 crystals, half of the frequencies were within 1.6% and nine in ten within 7%, soft ones worst, but no intensity was compared with a measurement."}, "notes": ["By symmetry, the optical modes are 6B, seen in Raman spectra alone; and 7A + 7E, seen in both Raman and infrared spectra.", "Only a few kinds of bond are examined in naming a mode's motion, so it may also stretch others.", "The lines are at their harmonic, transverse frequencies. Stability away from Γ wasn't calculated. Intensities are areas, averaged over directions and for a mole of the formula as it's written. A relative one has the largest as 100, and is null where symmetry forbids the line. Brackets give the direction of the field that is absorbed. Only the main shares of the kinetic energy are given.", "The values leave out spin–orbit coupling.", "The remaining notes are on the crystal's structure and ground state.", "The gap in r²SCAN+rVV10 is typically 20 to 30% too narrow, by our tests.", "With spin–orbit coupling a gap in r²SCAN+rVV10 is usually too narrow, so it needn't be nearer the real one than the gap without."], "values": {"infrared_active_lines": 14, "strongest_line_cm-1": 39, "its_intensity_km_per_mol": 656, "total_intensity_km_per_mol": 2015, "highest_polar_longitudinal_frequency_cm-1": 176, "lines": [{"frequency_cm-1": 39, "symmetry": "E (⊥ c)", "relative_intensity": 100, "raman_active": true, "kinetic_energy": "Ge 60%, Te 33%", "motion": "stretches Ge–Te antisymmetrically"}, {"frequency_cm-1": 54, "symmetry": "A (∥ c)", "relative_intensity": 2, "raman_active": true, "kinetic_energy": "Te 67%, Ge 22%", "motion": "bends GeTe₅ groups"}, {"frequency_cm-1": 57, "symmetry": "E (⊥ c)", "relative_intensity": 3, "raman_active": true, "kinetic_energy": "Te 60%, Sr 39%"}, {"frequency_cm-1": 57, "symmetry": "B", "relative_intensity": null, "raman_active": true, "kinetic_energy": "Te 61%, Sr 39%", "motion": "bends GeTe₅ groups"}, {"frequency_cm-1": 76, "symmetry": "B", "relative_intensity": null, "raman_active": true, "kinetic_energy": "Te 72%, Sr 28%"}, {"frequency_cm-1": 77, "symmetry": "A (∥ c)", "relative_intensity": 0, "raman_active": true, "kinetic_energy": "Te 55%, Sr 44%"}, {"frequency_cm-1": 80, "symmetry": "E (⊥ c)", "relative_intensity": 11, "raman_active": true, "kinetic_energy": "Te 59%, Sr 22%, Ge 19%", "motion": "bends GeTe₅ groups"}, {"frequency_cm-1": 84, "symmetry": "A (∥ c)", "relative_intensity": 0, "raman_active": true, "kinetic_energy": "Te 89%"}, {"frequency_cm-1": 85, "symmetry": "B", "relative_intensity": null, "raman_active": true, "kinetic_energy": "Te 74%, Sr 26%"}, {"frequency_cm-1": 93, "symmetry": "E (⊥ c)", "relative_intensity": 11, "raman_active": true, "kinetic_energy": "Te 65%, Sr 27%"}, {"frequency_cm-1": 110, "symmetry": "A (∥ c)", "relative_intensity": 0, "raman_active": true, "kinetic_energy": "Sr 66%, Te 34%"}, {"frequency_cm-1": 120, "symmetry": "E (⊥ c)", "relative_intensity": 43, "raman_active": true, "kinetic_energy": "Sr 53%, Te 43%"}, {"frequency_cm-1": 121, "symmetry": "B", "relative_intensity": null, "raman_active": true, "kinetic_energy": "Sr 92%"}, {"frequency_cm-1": 129, "symmetry": "A (∥ c)", "relative_intensity": 50, "raman_active": true, "kinetic_energy": "Sr 56%, Te 44%"}, {"frequency_cm-1": 131, "symmetry": "B", "relative_intensity": null, "raman_active": true, "kinetic_energy": "Sr 54%, Te 46%"}, {"frequency_cm-1": 133, "symmetry": "E (⊥ c)", "relative_intensity": 5, "raman_active": true, "kinetic_energy": "Sr 59%, Te 41%"}, {"frequency_cm-1": 134, "symmetry": "B", "relative_intensity": null, "raman_active": true, "kinetic_energy": "Sr 61%, Te 39%"}, {"frequency_cm-1": 135, "symmetry": "A (∥ c)", "relative_intensity": 10, "raman_active": true, "kinetic_energy": "Sr 74%, Te 23%"}, {"frequency_cm-1": 140, "symmetry": "E (⊥ c)", "relative_intensity": 57, "raman_active": true, "kinetic_energy": "Sr 60%, Te 39%"}, {"frequency_cm-1": 157, "symmetry": "A (∥ c)", "relative_intensity": 16, "raman_active": true, "kinetic_energy": "Ge 66%, Te 27%", "motion": "stretches Ge–Te antisymmetrically"}]}, "structure": {"cell": {"a": 10.361, "c": 6.616}, "sites": [["Sr", "8c", 0.0971, 0.301, 0], ["Ge", "2a", 0, 0, 0.4568], ["Te", "2a", 0, 0, 0.0395], ["Te", "8c", 0.0957, 0.2864, 0.4991]], "relaxed_in": "r²SCAN+rVV10", "starting_structure": "a calculated one from the Alexandria database"}, "ground_state": {"method": "r²SCAN+rVV10", "program": "dft", "energy_above_hull_meV_per_atom": 57, "magnetic_order": "none"}, "notes_on_the_results": {"notes": ["The Born charges, as means over directions and each element's atoms, are 2.37 for Sr, 3.30 for Ge and −2.56 for Te. A line's dipole needn't follow from the mean Born charges, since their principal values run from 2.08 to 3.92 for Ge and from −3.42 to −1.94 for Te."]}, "run_times": {"this_property": ["r²SCAN+rVV10 finite-difference Γ-point phonons with their ground state (10 atoms, 45 k-points): 50 s on 16 vCPUs (AMD EPYC).", "r²SCAN DFPT permittivity and Born charges with their ground state (10 atoms, 45 k-points, 6×6×6 k-mesh for the density and further k-points of its own for the field's response): 51 s on 16 vCPUs (AMD EPYC).", "Together these used 27 vCPU-minutes."]}}